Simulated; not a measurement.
{"formula": "BiCdO2Cl", "space_group": "P2_1/m", "property": "effective masses", "method": {"name": "r²SCAN+rVV10 without spin–orbit coupling or phonons, as the bare bands' conductivity masses, averaged over each edge's carriers at 300 K", "program": "The DFT code and BoltzTraP2 26.3.1", "known_error": "In our tests against HSE06 with spin–orbit coupling, r²SCAN's mean masses were 8% off for the electrons of 12 semiconductors and 13% off for the holes of nine, which were mostly too light."}, "notes": ["A carrier's mass is the harmonic mean over directions.", "The distance to the next band is the least at one k-point, among the states within 0.1 eV of the edge.", "Spin–orbit coupling on its heavy atoms can change the masses markedly.", "Coordinates of k are in the reciprocal axes of the conventional cell.", "The remaining notes are on the crystal's structure and ground state.", "Without spin–orbit coupling, a wide gap in r²SCAN+rVV10 of an oxide of Bi is typically within about 10% of the measured edge of absorption."], "structure": {"cell": {"a": 6.035, "b": 4.132, "c": 7.586, "beta": 101.66}, "sites": [["Bi", "2e", 0.193, 0.25, 0.406], ["Cd", "2e", 0.1616, 0.25, 0.9083], ["O", "2e", 0.956, 0.25, 0.5921], ["O", "2e", 0.9876, 0.25, 0.1467], ["Cl", "2e", 0.5448, 0.25, 0.8171]], "relaxed_in": "r²SCAN+rVV10", "starting_structure": "a measured one from the Crystallography Open Database"}, "values": {"electron_mass_mₑ": 0.7, "electron_masses_by_direction_mₑ": {"at 13° from a": 0.46, "along b": 0.94, "at 13° from the normal to the ab plane": 0.96}, "electron_density_of_states_mass_mₑ": 0.72, "effective_density_of_conduction_states_at_300_K_per_cm3": 1.5e+19, "conduction_bottom_at": "zone-boundary point k = (0, 0, 0.5)", "distance_to_the_next_conduction_band_eV": 0.81, "hole_mass_mₑ": 2.7, "hole_masses_by_direction_mₑ": {"along b": 1.8, "at 3° from c": 2.8, "at 3° from the normal to the bc plane": 5.1}, "hole_density_of_states_mass_mₑ": 3.7, "effective_density_of_valence_states_at_300_K_per_cm3": 1.8e+20, "valence_top_at": "near k = (0.19, 0, 0.23)", "distance_to_the_next_valence_band_eV": 0.21}, "ground_state": {"method": "r²SCAN+rVV10", "program": "dft", "energy_above_hull_meV_per_atom": 0, "magnetic_order": "none"}, "run_times": {"this_property": ["r²SCAN+rVV10 single point with band energies, 5 runs (10 atoms, 48 k-points): from 6 s (bands at 84 k-points) to 15 s (bands at 320 k-points) on 16 vCPUs (AMD EPYC), summing to 51 s.", "r²SCAN+rVV10 single point with band energies (10 atoms, 48 k-points, bands at 1 k-point): 7 s on 4 vCPUs (AMD EPYC).", "BoltzTraP2, band interpolation and Boltzmann transport (10 atoms, 4 bands, 593 irreducible k-points): 9 s on 4 vCPUs (AMD EPYC).", "Together these used 15 vCPU-minutes."]}}